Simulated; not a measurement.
{"title": "Electromigration: the electrons' wind on dissolved Ir as it jumps into a vacancy of Au", "method": "Plane-wave PAW DFT, at 570 eV with a Fermi–Dirac smearing of 0.1 eV and no spin–orbit coupling, in a cell of 64 sites at the cold lattice. r²SCAN relaxed this named jump's ends, from shaken starts, and its path, by a nudged elastic band of five images, and searched its start and top for lower electronic states. Other routes through the crystal weren't searched here. On a spline through that band, and with no further relaxation, 13 images (half of them by symmetry) gave self-consistent Hamiltonians on 4×4×4 k-points, which the program projected on s, p and d orbitals on 2×2×2. The highest energy is that of a parabola through the top three. The wind is from our own script, and not from that program. It sets each Hamiltonian into the infinite crystal, solves for the scattered waves at the Fermi level (broadened by 0.06 eV) to all orders, fills them as a current would with one relaxation time for all, and sums their work on the atom and its yielding neighbours. Between images it interpolates the Hamiltonians by a cubic, and takes more points of that wherever the force peaks. PBEsol, RPBE and LAK take the same path, scaled to each one's own volume of the crystal, and start from the same spin state. This is a jump in the bulk, whereas atoms in a thin line mostly move along its boundaries and faces. LAK's energies aren't given.", "our tests": "From cells of 64 sites to ones of 108 or 125, r²SCAN's K changed by 1 to 11% for the own atoms of Al, Cu and Mo, by 9 µΩ·cm (over half of a value near zero) for Rh's, and by 40% for Ni in NiAl. From about 100 sites to twice as many, it changed by 7% for that jump and by 4% for one of Al in CuAl2. Twice as many images changed it by 2% or less for Mn in Cu and Nb in Al3Nb, by 3 and 12 µΩ·cm (17% and nearly all, of values near zero) for Ir in IrAl and Rh in RhSi, and by 6 to 48% for Co in Cu, Rh, Ir, W and Co2Si, whose electronic state seems to switch on the way. A band of 11 images changed it by at most 5% in five crooked jumps, and twice the broadening raised Mo's by 11%. On unrelaxed jumps in PBEsol, a rough second route through the program's own linear response gave the force at the top within about 15% in Cu and Al and 35% in Mo. The single relaxation time is untested, and matters most where electrons and holes nearly cancel.", "lab check": "This method missed its lab check. Against 14 firmly measured effective charges times resistivities, nearly all in noble or simple metals, the main method had the wrong sign in 1 (sodium, whose cold cell distorted), and erred by a factor of 1.7 on average, with a wrong sign counted as tenfold. Against 14 less certain ones it had the wrong sign in 4, and the factor was 3.3. In transition metals its sign was wrong in 3 of 4. Most measurements include the direct force, and laboratories differ severalfold. We found none for Ru, Mo, Rh, Ir, W or a compound.", "host": {"formula": "Au", "structure": "fcc", "space group": "Fm-3m (225)", "a, b and c in r²SCAN, Å": [4.124, 4.124, 4.124]}, "jump": {"sites": "from the Au site to another", "length, Å": 2.92, "in units of a, b and c": [0.0, 0.5, 0.5]}, "result": {"about": "K is the current's work over the whole jump, divided by the jump's length, the charge e and the current density. It's negative where the atom is pushed along the electrons' flow, towards the anode, and K over the metal's resistivity is the wind's part of this jump's effective charge Z*. The field's direct force isn't in it. An element's measured Z* combines all the jumps that carry it through the crystal, and a solute's also has the flow of vacancies around it.", "the wind's coefficient K, in µΩ·cm, for a current along the jump": {"r²SCAN": -384, "PBEsol": -369, "RPBE": -405, "LAK": -427}, "K with the Fermi level 0.05 eV lower and higher, in r²SCAN": [-404, -366], "direction": "As calculated, with the current along the jump, the wind pushes it along the electrons' flow in each method, and their range is 15% of their mean. This record's doubts may reach the sign too.", "the size of its mean force at 10 MA/cm², in r²SCAN, eV/µm": 0.38, "the highest energy over the start, with no current, eV": {"r²SCAN": 1.32, "PBEsol": 1.56, "RPBE": 1.21}, "rates": {"about": "The common logarithm of (kT/h) exp(−E/kT), per second, for this jump once the vacancy is there, with the highest energy as E. The prefactor is assumed, so it may be a power of ten or two off. In our tests, larger cells changed such barriers by up to 7%, or by up to about 2.5 powers of ten at 105 °C.", "105 °C": {"r²SCAN": -4.7, "PBEsol": -7.9, "RPBE": -3.2}, "400 °C": {"r²SCAN": 3.3, "PBEsol": 1.5, "RPBE": 4.1}}}, "along the path, in r²SCAN": {"the atom's progress along the jump at each image, Å": [-0.07, 0.04, 0.21, 0.47, 0.79, 1.13, 1.46, 1.79, 2.13, 2.45, 2.71, 2.87, 2.98], "energy at each image, eV": [0.0, 0.06, 0.24, 0.55, 0.94, 1.23, 1.32, 1.23, 0.94, 0.55, 0.24, 0.06, 0.0], "K in each stretch between images, µΩ·cm": [-254, -273, -299, -343, -413, -483, -481, -414, -343, -300, -276, -257], "its nearest atoms in r²SCAN, Å": {"at the start": ["1 Au at 2.82", "3 Au at 2.83", "1 Au at 2.84", "3 Au at 2.86", "2 Au at 2.87", "1 Au at 2.88"], "at the top": ["2 Au at 2.67", "2 Au at 2.68", "2 Au at 2.91", "2 Au at 2.92"]}, "the whole defect's resistivity, µΩ·cm per at.%": {"by our script, with Ziman's formula, along the jump": {"at the start": 6.07, "at the middle image": 9.53}, "at the start, as a mean over directions": {"by that formula": 6.12, "by the program's own solver, in r²SCAN": 6.22}}}, "doubts": ["Some of these results are doubtful; see the notes after them."], "series": ["The electrons' wind on dissolved Ir in conductors for wiring", "The electrons' wind on atoms that jump 2.92 Å into a vacancy of Au"], "structures, in r²SCAN": {"crystal": {"primitive vectors, Å": [[0.0, 2.0622, 2.0622], [2.0622, 0.0, 2.0622], [2.0622, 2.0622, 0.0]], "atoms, Å": ["Au 0 0 0"], "supercell, in primitive vectors": [[4, 0, 0], [0, 4, 0], [0, 0, 4]]}, "the jump's two sites, Å": [[0.0, 0.0, 0.0], [0.0, 2.0622, 2.0622]], "the atom and its nearest at the start, from its first site": ["Ir -0.004 -0.047 -0.045", "Au -1.912 0.064 2.035", "Au -1.919 2.027 0.069", "Au 1.914 2.029 0.061", "Au 1.918 0.069 2.03", "Au 0 -2.05 -2.052", "Au 2.048 -2.036 -0.003", "Au -2.049 -2.048 0.004", "Au -2.051 -0.002 -2.043", "Au 2.044 0.004 -2.048", "Au 0.003 -2.04 2.027", "Au -0.005 2.024 -2.042", "Au -0.001 -4.152 -0.002", "Au -4.112 0.005 0.011", "Au -0.002 -0.002 -4.155", "Au 4.112 0.013 0.007", "Au 0 4.126 0.038", "Au 0.003 0.036 4.131"], "the atom and its nearest at the top, from its first site": ["Ir 0 1.031 1.031", "Au 2.256 2.047 0.016", "Au -2.256 0.015 2.046", "Au 2.254 0.011 2.05", "Au -2.254 2.051 0.012", "Au -0.007 -1.765 1.824", "Au 0.007 3.828 0.237", "Au -0.006 0.228 3.835", "Au 0.006 1.834 -1.773", "Au 2.093 2.084 4.079", "Au -2.097 2.086 4.075", "Au -2.095 4.076 2.087", "Au 2.097 -0.024 -2.012", "Au 2.095 -2.014 -0.024", "Au -2.093 -0.022 -2.017", "Au -2.099 -2.015 -0.029", "Au 2.099 4.077 2.091", "Au 0 4.044 4.045", "Au 0 -1.982 -1.983"]}, "notes_on_the_results": {"doubts": ["Even the cell's outer half moves by 0.07 Å (rms), so the strain fills the cell. "]}, "run_times": ["r²SCAN relaxation of the perfect crystal (1 atoms): 6 s on 8 vCPUs (AMD EPYC).", "r²SCAN relaxations and nudged elastic band in the DFT code (63 atoms): 5,207 s on 16 vCPUs (Intel Xeon).", "r²SCAN single points along a jump, with their models in local orbitals, in the DFT code (63 atoms): 754 s on 16 vCPUs (AMD EPYC).", "PBEsol stresses of the perfect crystal, for its volume, in the DFT code (1 atoms): 8 s on 8 vCPUs (AMD EPYC).", "PBEsol single points along a jump, with their models in local orbitals, in the DFT code (63 atoms): 647 s on 16 vCPUs (AMD EPYC).", "RPBE stresses of the perfect crystal, for its volume, in the DFT code (1 atoms): 7 s on 8 vCPUs (AMD EPYC).", "RPBE single points along a jump, with their models in local orbitals, in the DFT code (63 atoms): 1,074 s on 16 vCPUs (Intel Xeon 6975P-C).", "LAK stresses of the perfect crystal, for its volume, in the DFT code (1 atoms): 8 s on 8 vCPUs (AMD EPYC).", "LAK single points along a jump, with their models in local orbitals, in the DFT code (63 atoms): 2,341 s on 16 vCPUs (Intel Xeon).", "r²SCAN residual resistivity in the DFT code (63 atoms): 256 s on 16 vCPUs (Intel Xeon)."]}